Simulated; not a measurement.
{"material": "amorphous SiO₂/largely crystalline HfO₂ with an oxide layer of 75% Y and 25% Li", "family": "dipole layers between amorphous silica and largely crystalline hafnia", "design": {"dopant": "Li", "codopant": "Y", "share": 75}, "added_cations_1e14_per_cm2": {"Li": 1.81, "Y": 5.44}, "method": "Learned potentials made this structure. NEP89 quenched the two films, and PET-MAD relaxed them, and then, with every mass set to 25 u, melted the middle of the stack at 5000 K, held it at 3200 K for 4.5 ps, cooled it to 1400 K in 9 ps and then to 100 K, and relaxed it. r²SCAN at 500 eV (PAW, Γ point, dipole correction) then relaxed it for up to 12 steps, towards 0.12 eV/Å. Atoms tagged 0 stayed where the potentials put them, and those tagged 2 moved as one body. The undoped stacks' and crystalline oxides' values were calculated beforehand in the DFT code, with the same PAW files. A threshold shift is the vacuum step of a blank, which is the same stack with a layer of HfO₂, less this stack's.", "check_against_measurements": "This method missed its check: for six elements, differences between mean shifts were 0.32 V off, where 0.25 was allowed and predicting no change gives 0.44. That supports a large change's direction, and not its size. The other quantities are unchecked. No measured shift was compared for Li. Measured with Y alone, in other stacks: −0.14 V for 0.1 nm of its oxide, and −0.22 V for 0.7 nm (Zheng et al., IEEE Transactions on Electron Devices, 2022).", "limits": "There is no silicon channel, gate metal or fixed charge, and the layer was put at the interface by hand. The potentials have no explicit long-range electrostatics. PET-MAD's energies favour large dipoles more than r²SCAN's do, so it probably exaggerates differences between layers. The slab's free faces can set its gap. The melt's height is fixed by an assumed volume for each oxide, which the added thickness mostly repeats.", "note": "This is one small glass. Its step scatters from glass to glass by 0.6 to 1.2 V, depending on the layer, so only the mean of many is a prediction. A state's shares are as the DFT code divides it among the atoms, and another division would give other shares.", "zero_of_the_shifts": "The blank only adds HfO₂ to HfO₂, which should shift nothing, yet its vacuum step lies 0.26 ± 0.05 V from that of the stack with no layer, for an unknown cause. So the zero of these shifts is unsure by about that much, and those from the blank were mostly more negative than the measured ones.", "threshold_shift_of_all_cells_V": {"mean": -0.529, "standard_error": 0.073, "cells": 128, "mean_from_the_stack_with_no_layer": -0.265}, "r2SCAN": {"vacuum_step_hafnia_less_silica_eV": 0.006, "slab_gap_eV": 4.049, "highest_filled_state_shares": {"Si": 0.0, "O": 0.95, "Hf": 0.05, "Li": 0.0, "Y": 0.0}, "lowest_empty_state_shares": {"Si": 0.13, "O": 0.54, "Hf": 0.14, "Li": 0.01, "Y": 0.18}, "threshold_shift_V": -1.981, "largest_force_left_eV_per_angstrom": 0.115, "dopants": {"Li": {"effective_coordination_number": 2.65, "oxygen_bond_angstrom": 1.948, "share_of_its_oxygens_on_Si": 1.0, "share_of_its_oxygens_on_Hf": 0.0}, "Y": {"effective_coordination_number": 5.25, "oxygen_bond_angstrom": 2.245, "share_of_its_oxygens_on_Si": 0.5, "share_of_its_oxygens_on_Hf": 0.58}}, "Si_O_Si_bridges": 41, "oxygens_on_one_Si": 14, "O_O_bonds": 0}, "structure_from_the_learned_potentials": {"cell_angstrom": [10.5, 10.5, 29.0], "elements": "Si Si O O O Si O Si Si O O Si O O Si O O O O O O Si O O Si Si Si Si O O O Si O O O O Si O Si O O O O O Si O O O Si O O Si O Si O O Si O O O Si O Si O O O O O Si O Si O O O O Hf O Hf O Hf O O Hf O Hf Hf O O Hf O O O Hf O Hf O Hf O O O Hf O Hf O Hf Hf O Hf O O O O O O O O O O O O Hf O O O O Hf Hf O O Hf O O O Hf Hf Hf O Hf O O Hf O O O Li O O O Y Y O Y O O O O Y Y O Y Li O", "tags": "011011000100011110110110101111011001110111111100100100111010000011000100212111112222122221121212211111221112212111212121221212121222212221112211111111111111111111", "positions_angstrom": [[5.265, 9.789, 6.36], [7.637, 5.691, 9.43], [9.655, 8.543, 12.477], [4.364, 3.748, 6.764], [8.763, 5.241, 10.573], [2.08, 5.43, 12.514], [2.082, 4.79, 7.415], [4.171, 7.804, 8.373], [0.012, 1.104, 7.086], [3.498, 9.414, 11.976], [4.382, 6.175, 8.092], [0.307, 8.926, 6.095], [2.952, 1.602, 7.569], [8.168, 2.104, 12.769], [8.752, 9.168, 11.244], [7.603, 4.373, 17.774], [7.38, 6.335, 12.96], [5.263, 8.869, 7.737], [9.925, 2.807, 10.975], [8.978, 0.242, 11.068], [6.665, 4.502, 8.885], [3.686, 7.897, 11.551], [1.809, 2.944, 9.305], [0.81, 10.486, 6.198], [2.133, 0.503, 14.011], [8.231, 9.89, 6.332], [10.27, 9.264, 13.829], [6.603, 7.234, 11.854], [7.802, 4.244, 14.738], [1.23, 1.51, 14.87], [0.596, 0.721, 8.584], [6.516, 6.975, 16.373], [1.988, 5.489, 14.157], [3.448, 6.298, 5.724], [4.139, 8.991, 5.433], [7.243, 8.722, 11.692], [3.593, 0.455, 11.492], [7.566, 2.221, 10.08], [2.056, 1.378, 8.902], [3.261, 4.455, 12.064], [9.232, 8.309, 9.942], [0.046, 8.189, 14.984], [6.642, 6.602, 10.355], [9.75, 5.771, 14.033], [10.143, 4.343, 10.523], [5.014, 1.125, 11.528], [1.498, 8.148, 5.304], [10.365, 4.466, 8.891], [8.605, 1.84, 11.269], [6.758, 9.815, 5.673], [2.825, 8.132, 7.514], [6.284, 3.145, 9.755], [8.307, 6.558, 8.184], [2.994, 7.885, 5.907], [3.952, 7.887, 9.951], [2.774, 0.569, 10.088], [8.179, 5.754, 14.281], [8.932, 0.849, 6.723], [2.821, 1.309, 12.724], [9.318, 9.075, 5.406], [3.603, 5.219, 6.984], [0.397, 2.699, 6.976], [4.455, 2.186, 7.371], [5.073, 0.924, 6.534], [5.654, 3.777, 11.084], [0.675, 5.104, 11.591], [5.297, 2.321, 8.77], [10.45, 8.149, 7.513], [1.056, 3.74, 8.085], [5.024, 7.255, 12.24], [9.045, 8.014, 8.343], [8.076, 9.159, 7.765], [2.013, 5.699, 23.636], [5.647, 9.878, 20.031], [9.009, 5.699, 23.633], [6.404, 3.609, 16.143], [3.209, 1.8, 19.047], [3.742, 6.608, 19.72], [2.509, 10.295, 17.419], [7.191, 8.565, 19.51], [9.002, 2.889, 23.692], [2.008, 0.448, 23.642], [0.26, 1.74, 23.27], [0.264, 0.487, 21.687], [9.404, 3.397, 18.215], [9.015, 9.578, 22.173], [9.014, 0.45, 23.644], [0.259, 3.213, 21.884], [3.761, 6.988, 23.269], [8.445, 1.614, 18.9], [5.47, 4.399, 20.026], [5.51, 8.138, 23.696], [7.113, 5.519, 19.47], [5.506, 0.448, 23.629], [3.925, 9.198, 16.402], [7.269, 0.481, 21.686], [2.012, 4.326, 22.165], [0.074, 5.075, 17.87], [2.438, 4.621, 19.99], [0.471, 2.3, 18.969], [6.736, 1.061, 17.862], [1.689, 7.169, 19.634], [9.006, 4.324, 22.167], [7.247, 5.735, 21.686], [10.414, 6.175, 19.522], [3.77, 10.454, 19.349], [4.089, 5.642, 18.062], [5.504, 4.328, 22.169], [2.013, 2.891, 23.693], [7.504, 9.664, 17.812], [2.011, 8.141, 23.695], [10.086, 2.822, 16.453], [1.785, 9.894, 19.943], [3.673, 8.433, 18.627], [7.265, 8.459, 21.884], [9.021, 4.525, 20.012], [5.506, 5.696, 23.647], [8.917, 9.605, 20.106], [3.749, 0.479, 21.681], [9.248, 10.275, 14.607], [5.512, 9.57, 22.166], [5.503, 2.889, 23.693], [0.033, 10.198, 17.82], [3.762, 8.455, 21.876], [5.748, 7.105, 20.01], [3.756, 1.739, 23.262], [3.81, 3.665, 18.865], [3.758, 3.203, 21.868], [8.608, 7.022, 19.783], [7.26, 6.988, 23.271], [0.264, 8.459, 21.874], [0.265, 5.736, 21.682], [7.253, 3.209, 21.874], [10.219, 0.574, 19.599], [0.264, 6.992, 23.264], [2.013, 9.577, 22.167], [3.765, 5.732, 21.685], [1.55, 8.637, 18.197], [4.991, 0.038, 17.558], [10.379, 7.566, 17.685], [7.256, 1.742, 23.265], [9.016, 8.139, 23.696], [2.806, 3.66, 17.023], [7.387, 1.759, 16.104], [9.884, 6.533, 12.298], [5.538, 2.733, 17.788], [3.32, 10.25, 14.818], [2.455, 7.571, 16.454], [3.609, 5.264, 15.88], [9.204, 2.014, 14.672], [5.776, 5.599, 16.008], [9.139, 9.035, 16.579], [2.436, 6.962, 11.963], [5.562, 8.159, 15.875], [7.016, 7.078, 17.895], [1.108, 9.962, 13.292], [1.611, 1.852, 17.08], [0.499, 6.256, 15.839], [4.835, 3.507, 14.884], [4.651, 2.897, 12.774], [4.51, 5.164, 10.745], [7.927, 6.918, 15.481]]}, "structure_after_r2SCAN": {"cell_angstrom": [10.5, 10.5, 29.0], "elements": "Si Si O O O Si O Si Si O O Si O O Si O O O O O O Si O O Si Si Si Si O O O Si O O O O Si O Si O O O O O Si O O O Si O O Si O Si O O Si O O O Si O Si O O O O O Si O Si O O O O Hf O Hf O Hf O O Hf O Hf Hf O O Hf O O O Hf O Hf O Hf O O O Hf O Hf O Hf Hf O Hf O O O O O O O O O O O O Hf O O O O Hf Hf O O Hf O O O Hf Hf Hf O Hf O O Hf O O O Li O O O Y Y O Y O O O O Y Y O Y Li O", "tags": "011011000100011110110110101111011001110111111100100100111010000011000100212111112222122221121212211111221112212111212121221212121222212221112211111111111111111111", "positions_angstrom": [[5.265, 9.789, 6.36], [7.578, 5.722, 9.402], [9.434, 8.61, 12.436], [4.364, 3.748, 6.764], [8.678, 5.268, 10.542], [1.94, 5.564, 12.402], [2.082, 4.79, 7.415], [4.171, 7.804, 8.373], [0.012, 1.104, 7.086], [3.386, 9.482, 12.007], [4.382, 6.175, 8.092], [0.307, 8.926, 6.095], [2.952, 1.602, 7.569], [7.978, 2.209, 12.634], [8.638, 9.24, 11.156], [7.202, 4.66, 17.56], [7.282, 6.469, 12.76], [5.263, 8.869, 7.737], [9.87, 2.847, 10.957], [8.912, 0.304, 10.991], [6.665, 4.502, 8.885], [3.569, 7.992, 11.505], [1.812, 2.941, 9.3], [0.81, 10.486, 6.198], [1.804, 0.733, 13.837], [8.231, 9.89, 6.332], [10.009, 9.427, 13.747], [6.473, 7.358, 11.697], [7.465, 4.421, 14.556], [0.876, 1.758, 14.646], [0.596, 0.721, 8.584], [6.134, 7.219, 16.128], [1.751, 5.675, 14.008], [3.448, 6.298, 5.724], [4.139, 8.991, 5.433], [7.081, 8.847, 11.47], [3.492, 0.51, 11.499], [7.539, 2.258, 9.981], [2.056, 1.378, 8.902], [3.142, 4.617, 11.947], [9.219, 8.335, 9.927], [-0.239, 8.391, 14.929], [6.525, 6.665, 10.223], [9.509, 5.907, 14.009], [10.058, 4.382, 10.5], [4.902, 1.186, 11.59], [1.498, 8.148, 5.304], [10.365, 4.466, 8.891], [8.532, 1.893, 11.197], [6.758, 9.815, 5.673], [2.825, 8.132, 7.514], [6.244, 3.176, 9.751], [8.307, 6.558, 8.184], [2.994, 7.885, 5.907], [3.898, 7.993, 9.919], [2.786, 0.532, 10.033], [7.929, 5.918, 14.166], [8.932, 0.849, 6.723], [2.581, 1.449, 12.548], [9.318, 9.075, 5.406], [3.603, 5.219, 6.984], [0.397, 2.699, 6.976], [4.455, 2.186, 7.371], [5.073, 0.924, 6.534], [5.567, 3.828, 11.04], [0.542, 5.197, 11.538], [5.297, 2.321, 8.77], [10.45, 8.149, 7.513], [1.056, 3.74, 8.085], [4.913, 7.324, 12.152], [9.045, 8.014, 8.343], [8.076, 9.159, 7.765], [1.528, 6.014, 23.401], [5.193, 10.189, 19.794], [8.523, 6.014, 23.398], [6.058, 3.843, 15.988], [2.768, 2.085, 18.76], [3.297, 6.897, 19.491], [2.084, 10.548, 17.192], [6.73, 8.853, 19.293], [8.516, 3.205, 23.457], [1.522, 0.764, 23.407], [-0.226, 2.056, 23.035], [-0.222, 0.802, 21.452], [9.008, 3.671, 18.048], [8.53, 9.893, 21.938], [8.528, 0.766, 23.409], [-0.226, 3.529, 21.649], [3.275, 7.304, 23.034], [8.031, 1.9, 18.692], [5.008, 4.699, 19.8], [5.025, 8.454, 23.461], [6.653, 5.805, 19.244], [5.021, 0.764, 23.394], [3.547, 9.433, 16.238], [6.783, 0.797, 21.451], [1.526, 4.642, 21.93], [-0.32, 5.336, 17.736], [1.994, 4.92, 19.74], [0.058, 2.56, 18.778], [6.312, 1.316, 17.701], [1.252, 7.474, 19.438], [8.521, 4.64, 21.932], [6.761, 6.05, 21.451], [9.954, 6.497, 19.333], [3.314, 10.749, 19.127], [3.718, 5.924, 17.84], [5.018, 4.644, 21.934], [1.528, 3.206, 23.458], [7.067, 9.931, 17.588], [1.525, 8.456, 23.459], [9.726, 3.121, 16.283], [1.312, 10.202, 19.705], [3.237, 8.731, 18.422], [6.78, 8.775, 21.649], [8.55, 4.828, 19.791], [5.02, 6.012, 23.412], [8.447, 9.908, 19.873], [3.263, 0.795, 21.446], [8.937, 10.443, 14.441], [5.026, 9.886, 21.93], [5.018, 3.204, 23.458], [-0.406, 10.452, 17.57], [3.276, 8.771, 21.641], [5.29, 7.399, 19.771], [3.27, 2.055, 23.027], [3.366, 3.962, 18.644], [3.272, 3.518, 21.633], [8.134, 7.32, 19.577], [6.774, 7.304, 23.035], [-0.222, 8.775, 21.639], [-0.22, 6.052, 21.446], [6.768, 3.524, 21.639], [9.793, 0.828, 19.362], [-0.222, 7.308, 23.029], [1.527, 9.892, 21.932], [3.28, 6.048, 21.45], [1.113, 8.913, 17.975], [4.567, 0.304, 17.342], [9.947, 7.806, 17.526], [6.771, 2.058, 23.03], [8.53, 8.454, 23.461], [2.346, 3.985, 16.811], [7.008, 1.984, 15.941], [9.706, 6.613, 12.269], [5.132, 2.998, 17.596], [2.985, 10.516, 14.668], [2.082, 7.798, 16.295], [3.288, 5.511, 15.672], [8.867, 2.191, 14.578], [5.441, 5.828, 15.754], [8.699, 9.227, 16.392], [2.289, 7.084, 11.835], [5.171, 8.393, 15.626], [6.587, 7.354, 17.659], [0.818, 10.138, 13.148], [1.22, 2.129, 16.881], [0.22, 6.432, 15.784], [4.475, 3.705, 14.752], [4.45, 3.018, 12.707], [4.475, 5.267, 10.688], [7.573, 7.142, 15.276]]}, "run_times": ["melt and quench of 2 cells with the learned potential PET-MAD, 64 runs (162 atoms): 1,920 to 5,790 s each on 4 vCPUs (AMD EPYC, Intel Xeon).", "r²SCAN relaxation, 128 runs (162 atoms): 92 to 1,271 s each on 16 vCPUs (AMD EPYC, Intel Xeon).", "HSE06 single point, 4 runs (162 atoms): 438 to 804 s each on 16 vCPUs (AMD EPYC, Intel Xeon)."]}